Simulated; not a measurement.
{"film": "amorphous In–Zn oxide (In:Zn = 2:1)", "defect": "an oxygen vacancy", "method": "Plane-wave PAW DFT in VASP 6.6.1, with the potentials In_d, Ga_d_GW, Zn, O and H, at 450 eV, in a periodic amorphous cell of about 72 metal atoms, made self-consistent at the one k-point (¼, ¼, ¼). Each run begins with a rough one in PBEsol, which in a charged cell gives a BRMIX warning, as it starts from neutral atoms. Every run is a single point at a structure that r²SCAN relaxed in our DFT code, in a cell that a learned potential had quenched. A defect's structure is a minimum from a search about one site. It needn't be the lowest there, nor its charge the stable one. The cell has one defect for about 100 O, and a uniform background cancels any charge. Its O are matched to the perfect film's by the least movement, which also names any vacant site, and a distance from the defect is from the nearest of that site and its H. The O K edge is the absorption of X-rays by one O's 1s electron, in the dipole approximation, as the mean of three polarisations. The cell is made self-consistent, without spin, with a whole 1s electron or half of one taken from that O and from the cell, in the meta-GGA r²SCAN or LAK. With that density held, the empty levels are found at four special k-points. A line's energy is its level, plus the cost in total energy of the whole hole in the same functional, plus one constant for each method, which puts crystalline ZnO's highest peak at 537.6 eV, the median of seven published spectra, which span 1.1 eV. Lines are Gaussians, 1 eV wide at half height, and there are no vibrations or excitations of a second electron. Everything is for 528 to 548 eV. The edge is where the cross-section first reaches 0.25 Mb, the mean energy is weighted by it, and a peak is a maximum that stands out by 3% of the highest. An initial-state shift is the depth of r²SCAN's 1s level with no hole, less the mean in the perfect cell. For that, the levels of the half of the atoms that lie furthest from the defect are aligned with the perfect cell's. The O is the hydroxyl's, or at a vacancy the one within 4 Å whose level the vacancy changes most, up or down. It's compared with the O at the same site of the perfect film. A film's spectrum would be the mean over all its O. The initial-state shifts aren't corrected for the charged defect's periodic images or background. In, Ga and Zn count as bonded to O within 2.65, 2.35 and 2.5 Å, and to H within 2.45, 2.2 and 2.25, and H to O within 1.3.", "film's_making": "The film is modelled by 8 cubic, periodic and stoichiometric cells of 168 atoms, with no surface and no hydrogen of their own. A learned potential cooled each from a melt, at 30 K/ps from 1,900 to 700 K, at no pressure. Most compositions were cooled more slowly, but those like this one then tend to crystallise. r²SCAN relaxed the cells to zero pressure, though a cube keeps a shear stress of about 1 GPa, and aged them: it put a vacancy (neutral, and +2) or a proton at each O, or a hydride beside each metal atom, relaxed, undid that and relaxed again, and kept any form that was over 0.04 eV lower with no O–O or metal–metal bond. A wider search can still find lower ones. A sputtered or ALD film isn't made so, and its structure may differ.", "known_errors": "At three sites in r²SCAN with a whole hole, a 3×3×3 mesh in place of the four k-points changed the cross-section by 1% on average, and moved the edge and peaks by at most 0.1 eV, though a faint peak can come or go. No larger cell was tried, and no second code has repeated a spectrum.", "lab_check": "Six measured peaks of crystalline β-Ga₂O₃, In₂O₃ and Mg(OH)₂ were compared with our nearest ones. On the scale that we had fixed beforehand, from the highest peaks of ZnO and MgO, r²SCAN's with a whole hole were 1.0 eV off on average, or 30% of the peaks' spacing, which misses our bar of 15%. That matched different peaks of MgO, so after seeing the spectra we set the scale here on ZnO alone. On it the miss is 0.5 eV (15%) with a whole hole in either functional, which is no fresh test. Half a hole does as well on the oxides, but gives no separate first peak in the hydroxide. The heights weren't checked, and we found no measured spectrum of a film like these or of a defect.", "series": "O K edges: oxygen vacancies in amorphous In–Zn oxide (In:Zn = 2:1)", "cell": {"name": "cell 5, site 150", "atoms_with_no_defect": "In48 Zn24 O96", "side_Å": 12.98, "film's_density_g/cm³": 6.48}, "charge": "+2", "metals_about_the_vacant_site_in_the_perfect_film": "In4Zn", "atoms_within_4_Å_of_the_defect_or_described_below,_by_their_numbers_in_this_cell,_xyz_in_Å": "the vacant site: 0.00 0.00 0.00; O 150: 1.59 0.00 0.93; O 139: -1.45 -0.94 -0.85; In 26: -2.15 0.66 0.17; In 36: 1.76 -0.03 -1.45; Zn 60: -0.16 -2.28 -0.57; In 19: 0.76 2.05 0.93; In 0: -0.03 -0.79 2.34; O 138: 1.11 1.95 -1.13; O 142: -1.28 2.43 0.73; O 88: -2.07 -0.59 1.90; O 86: 1.78 -2.18 -1.19; O 122: 0.44 -2.79 1.22; O 157: -0.16 1.32 2.86; O 95: -2.31 1.66 -1.84; O 137: 0.74 -0.29 -3.30; In 37: -1.00 0.97 -3.35; O 112: -0.66 -3.05 -2.32; Zn 54: -1.66 3.41 -0.96; In 6: 2.67 -2.82 0.60", "about_this_form": ["A wider search in r²SCAN has since found a lower form at this site and charge."], "O": "atom 150", "is": "the most changed O within 4 Å", "neighbours_(and_how_many_O_each_metal_has)": "In at 2.21 Å (5 O), In at 2.29 Å (5 O), In at 2.31 Å (5 O), In at 2.39 Å (5 O)", "from_the_defect_Å": 1.84, "in_the_perfect_film": "In at 2.03 Å (5 O), In at 2.15 Å (6 O), In at 2.18 Å (6 O)", "moved_from_there_Å": 0.95, "initial-state_shift_in_r²SCAN_eV": 0.74, "of_which_the_change_from_the_perfect_film_eV": 0.94, "absorption_in_the_perfect_film": {"cross-section_in_Mb_at_every_0.5_eV_from_528_eV": {"r²SCAN, whole hole": "0.00 0.00 0.00 0.01 0.04 0.10 0.24 0.43 0.63 0.82 0.95 0.93 0.79 0.61 0.47 0.39 0.42 0.53 0.67 0.71 0.66 0.63 0.58 0.59 0.61 0.58 0.50 0.43 0.38 0.34 0.34 0.34 0.33 0.34 0.36 0.40 0.46 0.50 0.48 0.43 0.40", "r²SCAN, half a hole": "0.00 0.00 0.01 0.03 0.08 0.17 0.30 0.47 0.67 0.87 1.03 1.08 0.95 0.73 0.52 0.45 0.52 0.66 0.76 0.79 0.78 0.72 0.70 0.75 0.79 0.72 0.62 0.55 0.46 0.42 0.40 0.37 0.36 0.38 0.40 0.46 0.54 0.57 0.52 0.48 0.45", "LAK, whole hole": "0.00 0.00 0.00 0.01 0.04 0.12 0.25 0.44 0.63 0.81 0.92 0.92 0.78 0.57 0.45 0.38 0.41 0.51 0.64 0.68 0.64 0.60 0.55 0.56 0.59 0.57 0.50 0.43 0.38 0.34 0.34 0.34 0.32 0.33 0.36 0.40 0.46 0.49 0.47 0.42 0.38"}, "peaks_in_eV_(and_Mb)": {"r²SCAN, whole hole": "533.2 (0.96), 537.3 (0.71), 540.0 (0.61), 546.6 (0.50)", "r²SCAN, half a hole": "533.4 (1.08), 537.7 (0.79), 539.9 (0.79), 546.4 (0.57)", "LAK, whole hole": "533.2 (0.93), 537.4 (0.69), 540.0 (0.59), 546.5 (0.49)"}, "edge_eV": {"r²SCAN, whole hole": 531.03, "r²SCAN, half a hole": 530.82, "LAK, whole hole": 530.99}, "mean_energy_eV": {"r²SCAN, whole hole": 538.5, "r²SCAN, half a hole": 538.49, "LAK, whole hole": 538.5}}, "absorption_with_the_defect": {"cross-section_in_Mb_at_every_0.5_eV_from_528_eV": {"r²SCAN, whole hole": "0.00 0.00 0.00 0.00 0.00 0.03 0.19 0.62 1.05 1.09 1.01 0.82 0.70 0.61 0.52 0.52 0.58 0.63 0.70 0.77 0.73 0.61 0.50 0.44 0.40 0.37 0.33 0.32 0.33 0.35 0.36 0.35 0.33 0.32 0.31 0.33 0.33 0.33 0.34 0.36 0.37", "r²SCAN, half a hole": "0.00 0.00 0.00 0.01 0.03 0.12 0.36 0.74 1.03 1.18 1.13 1.00 0.87 0.70 0.63 0.66 0.71 0.80 0.91 0.97 0.89 0.75 0.64 0.58 0.51 0.44 0.41 0.40 0.42 0.44 0.42 0.39 0.37 0.35 0.36 0.37 0.36 0.37 0.38 0.38 0.40", "LAK, whole hole": "0.00 0.00 0.00 0.00 0.01 0.04 0.21 0.66 1.04 1.05 0.99 0.81 0.70 0.61 0.51 0.50 0.55 0.60 0.66 0.73 0.70 0.58 0.49 0.43 0.39 0.36 0.32 0.32 0.33 0.35 0.37 0.35 0.32 0.31 0.31 0.33 0.33 0.33 0.33 0.35 0.36"}, "peaks_in_eV_(and_Mb)": {"r²SCAN, whole hole": "532.3 (1.11), 537.6 (0.78), 543.0 (0.36)", "r²SCAN, half a hole": "532.6 (1.19), 537.5 (0.97)", "LAK, whole hole": "532.2 (1.07), 537.6 (0.73), 543.0 (0.37)"}, "edge_eV": {"r²SCAN, whole hole": 531.09, "r²SCAN, half a hole": 530.82, "LAK, whole hole": 531.06}, "mean_energy_eV": {"r²SCAN, whole hole": 537.82, "r²SCAN, half a hole": 537.75, "LAK, whole hole": 537.8}}, "change_from_the_perfect_film_eV": {"edge": {"r²SCAN, whole hole": 0.06, "r²SCAN, half a hole": 0.0, "LAK, whole hole": 0.07}, "mean energy": {"r²SCAN, whole hole": -0.68, "r²SCAN, half a hole": -0.74, "LAK, whole hole": -0.69}}, "run_times": ["r²SCAN ground state, with core levels and field gradients, in VASP, 2 runs (167 to 168 atoms): 785 to 881 s each on 16 vCPUs (AMD EPYC, Intel Xeon).", "r²SCAN single point with a core hole, and its absorption at that density, in VASP, 2 runs (167 to 168 atoms): 1,381 to 2,754 s each on 16 vCPUs (AMD EPYC).", "r²SCAN single point with half a core hole, and its absorption at that density, in VASP, 2 runs (167 to 168 atoms): 1,401 to 2,166 s each on 16 vCPUs (Intel Xeon).", "LAK single point with a core hole, and its absorption at that density, in VASP, 2 runs (167 to 168 atoms): 1,685 to 2,416 s each on 16 vCPUs (AMD EPYC, Intel Xeon).", "LAK ground state, with core levels and field gradients, in VASP, 2 runs (167 to 168 atoms): 674 to 936 s each on 16 vCPUs (AMD EPYC)."]}